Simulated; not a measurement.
{"formula": "Rh2NbGe", "space_group": "I4/mmm", "property": "plasma frequency and Fermi velocity", "method": {"name": "r²SCAN", "program": "The DFT code and BoltzTraP2 26.3.1", "known_error": "In our tests on 28 metals, its plasma frequencies missed the measured ones by 13% in the median and were mostly too high, most of all in the magnets Fe and FeSn, at 1.7 and 2.6 times the measured."}, "notes": ["BoltzTraP2 interpolated the bands from 725 irreducible k-points. The sums over the Fermi surface are at 300 K, without spin–orbit coupling. The plasma frequency is Drude's, unscreened. All electrons are taken to have one mean free path λ, which isn't calculated. Correlations that make electrons heavier are left out."], "values": {"plasma_frequency_eV": 4.31, "rms_fermi_velocity_1e5_m_per_s": 4.52, "resistivity_times_mean_free_path_1e-16_ohm_m2": 12.8, "lowest_plasma_frequency_eV": 4.27, "highest_plasma_frequency_eV": 4.39, "resistivity_times_mean_free_path_along_best_axis_1e-16_ohm_m2": 11.9, "resistivity_times_mean_free_path_along_worst_axis_1e-16_ohm_m2": 14.9}, "structure": {"cell": {"a": 3.909, "c": 7.715}, "sites": [["Rh", "4d", 0, 0.5, 0.25], ["Nb", "2a", 0, 0, 0], ["Ge", "2b", 0, 0, 0.5]], "relaxed_in": "r²SCAN", "starting_structure": "a calculated one from the Alexandria database"}, "ground_state": {"method": "r²SCAN", "program": "dft", "energy_above_hull_meV_per_atom": 67, "magnetic_order": "none"}, "notes_on_the_results": {"notes": ["The plasma frequency is 4.27 eV in the ab plane and 4.39 along c, with a root mean square of 4.31. On their own k-mesh, these sums have 0.51 states per eV and atom at the Fermi level.", "The resistivity times λ is 11.9 × 10⁻¹⁶ Ω m² in the ab plane and 14.9 along c, with a harmonic mean of 12.8."]}, "run_times": {"this_property": ["r²SCAN single point with band energies, 5 runs (4 atoms, 800 k-points): from 10 s (bands at 114 k-points) to 19 s (bands at 320 k-points) on 4 vCPUs, summing to 67 s.", "BoltzTraP2, band interpolation and Boltzmann transport, 3 runs (4 atoms): from 7 s (4 bands, 114 irreducible k-points) to 10 s (5 bands, 725 irreducible k-points) on 4 vCPUs (AMD EPYC), summing to 27 s.", "Together these used 6.3 vCPU-minutes."]}}